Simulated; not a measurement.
{"formula": "InSiS3", "space_group": "C2/m", "property": "point defect", "of": {"defect": "Se on S's site", "site": ["S", "4i", 0.1464, 0, 0.5897]}, "method": {"name": "r²SCAN+rVV10 supercell at one k-point, searched from several starting structures in PBEsol, corrected for its size, and set against HSE06's band edges", "program": "VASP 6.6.1, with our DFT code for the band edges and the permittivity, and pydefect 0.10.1 for the correction"}, "notes": ["Charges from +2 to −4 were calculated, in a supercell of 50 atoms whose images lie 10.3 Å apart. There, at one mean-value k-point, away from Γ, VASP relaxed 25 defect structures with PBEsol, and then, with r²SCAN+rVV10, the best at each charge that the defect held. A relaxation stops, often at its first step in the second functional, once it is predicted to gain under 4 meV more in the first or 8 meV in the second, and that gain is counted. One that runs out of steps may have up to 50 meV left. The size correction (after Kumagai and Oba) uses a static permittivity of 7.3 to 14.6 by axis. Of three sites it is on the one that is lowest at a charge of 0, by 0.07 and 0.21 eV in PBEsol. Its other charges were started only there, and on another site its levels may differ.", "An electron that might trap itself beside it wasn't sought. Only the nearest neighbours are listed, so longer bonds may be left out.", "The remaining notes are on the crystal's structure and ground state.", "The gap in r²SCAN+rVV10 is typically 20 to 30% too narrow, by our tests."], "caution": "Some of these results are doubtful; see the notes after them.", "structure": {"cell": {"a": 11.987, "b": 3.532, "c": 10.344, "beta": 91.49}, "sites": [["In", "4i", 0.0937, 0, 0.082], ["Si", "4i", 0.3942, 0, 0.2956], ["S", "4i", 0.1464, 0, 0.5897], ["S", "4i", 0.3091, 0, 0.1141], ["S", "4i", 0.4303, 0, 0.7359]], "relaxed_in": "r²SCAN+rVV10", "starting_structure": "a calculated one from the Alexandria database"}, "values": {"stable_charges": null, "transition_levels": null, "formation_energy_with_fermi_level_at_valence_band_top_eV": null, "formation_energy_with_fermi_level_in_mid_gap_eV": null}, "ground_state": {"method": "r²SCAN+rVV10", "program": "our DFT code", "energy_above_hull_meV_per_atom": 61, "magnetic_order": "none"}, "notes_on_the_results": {"notes": ["The band edges are HSE06's, by our DFT code, 2.3 eV apart. Aligned by the mean electrostatic potential, HSE06's valence-band top lies 0.25 eV below r²SCAN+rVV10's, and its conduction-band bottom 0.20 eV above r²SCAN+rVV10's, whose gap is 1.84 eV with the supercell's settings. Unless it is said below, a deep level stays put while those edges move, so its depth changes by that edge's shift.", "The defect's levels aren't settled, since at a charge of −4 the whole cell rearranged. Started from the same rearrangement, the perfect supercell gains nothing that matters in PBEsol, so the rearrangement is the defect's own, and reaches too far for this cell.", "The study goes on without counting those runs of the defect, so none of the numbers below is settled. As the Fermi level rises through the gap, the defect's charge goes from +2 to +1, then 0, then −2. (+2/+1) lies 0.22 eV above the valence-band top and 2.07 eV below the conduction-band bottom. (+1/0) lies 0.33 eV above the valence-band top and 1.95 eV below the conduction-band bottom: its hole traps itself on and around one In (one with 1 In and 5 S neighbours). That comes from the closed shell's own orbital, counted from the band edge, which avoids the self-interaction that spreads such a carrier. This level moves with that edge, so HSE06's shift is no part of its depth. In our tests a carrier that spreads this far over its neighbours came out 0.2 to 0.3 eV too deep in a cell of the usual size. This study doesn't try the perfect crystal, which may trap a hole as deeply by itself. (0/−2) lies 2.13 eV above the valence-band top and 0.16 eV below the conduction-band bottom. It takes more than one electron at once (negative U), and there the charge −1 lies 0.41 eV higher.", "At a charge of 0, it has 2 Si at 2.32 Å, where S had 2 Si at 2.19 Å. At a charge of +2, it has 2 Si at 2.33 Å, where S had 2 Si at 2.19 Å. At a charge of −2, it has 2 Si at 2.30 to 2.35 Å, where S had 2 Si at 2.19 Å, and lies 0.3 Å off the site. At a charge of +1 the defect has the trapped hole. 19% of its orbital is on one In, with 19% on another In and 12% in all on two S, up to 4.4 Å away. The first In's 5 bonds to S, of 2.60 to 2.97 Å, shorten by between 0.02 and 0.17 Å, and its bond to In, of 2.79 Å, lengthens by 0.23 Å. The In moves 0.20 Å relative to those neighbours.", "Formation energy, not settled: 0.13 eV with the Fermi level in mid-gap (−0.43 eV at the valence-band top and −0.19 eV at the conduction-band bottom), under the conditions of growth that favour the defect most, with chemical potentials, counted from the elements at 0 K, of −0.93 eV for Se and −1.04 eV for S, in equilibrium with solid InS from the Materials Project and solid InSe from the Materials Project. Where the energy is below zero, the defect would form until it had moved the Fermi level. These energies put the crystal 60 meV per atom above its competing phases of other formulas, so it is taken as level with them, which narrows the chemical potentials' range or fixes them.", "At a charge of −2 the defect can capture a hole from the valence-band top, which frees 1.73 eV. Its luminescence isn't settled, since its levels aren't, so these numbers are only for information. The atoms then move, by 7.0 amu^½ Å in mass-weighted distance, and give 0.55 eV to phonons, so the emission peaks at 1.18 eV. Of that relaxation, 0.08 eV is the correction for the cell's size, mostly for the ions' polarisation beyond it. The motion and its forces are only those within the cell. By the forces that set off that motion, the phonons' mean energy is 21 meV, and so the Huang–Rhys factor is 26. That makes the band 0.25 eV wide at half its height in the cold, and 0.41 eV at 300 K. The two states' parabolas cross 0.64 eV up, which is the classical barrier to capture without light. Any error in HSE06's gap passes into these energies. This capture is at the level (−1/−2), 1.73 eV above the valence-band top and 0.56 eV below the conduction-band bottom. That isn't among the levels above, since the state at a charge of −1 misses being stable by 0.41 eV where it comes nearest. In that state, with one unpaired electron and 68% of the atoms' spin on four In and two S, it has 2 Si at 2.32 Å, where S had 2 Si at 2.19 Å.", "At a charge of −2 and −4 at least one starting structure didn't settle, or rearranged the whole cell, and is left out. That near the valence-band top, and at so high a charge, (+2/+1) may not lie in the gap at all, given the error of the correction for the cell's size. That near the conduction-band bottom, and at so high a charge, (0/−2) may not lie in the gap at all, given the error of the correction for the cell's size.", "These further numbers aren't settled. Another state at a charge of −4 isn't counted, since the whole cell rearranged. If it is counted, then by r²SCAN+rVV10's own states, at +2, 0, −1, −2, −3 and −4, without the trapped one, the uncounted state at a charge of −4 misses being stable by 0.75 eV. A carrier in a wide orbital is counted from its band edge there, and moves with it from r²SCAN to HSE06. The energy of so spread an electron depends on the cell. At its one k-point, the perfect crystal's lowest empty level lies 0.19 eV above the conduction-band bottom.", "The remaining notes are on the crystal's structure and ground state.", "The crystal lies 61 meV per atom above another structure of this formula, one built by analogy with a form of InSiTe₃, in space group P-31m."], "on_the_method": {"known_error": "This sort of defect wasn't checked systematically, but donors' levels deeper than 0.1 eV were 0.4 eV from measured ones on average, and anion vacancies' 0.6 eV; formation energies were 0.5 eV off for Schottky and Frenkel pairs, nearly all in halides, and a like calculation of neutral oxygen vacancies was 0.8 eV off."}}, "run_times": {"this_property": ["Our DFT code, r²SCAN single point, 2 runs (10 atoms): 8 s (60 k-points) and 14 s (192 k-points) on 4 vCPUs (AMD EPYC).", "Our DFT code, r²SCAN single point with band energies (10 atoms, 60 k-points, bands at 105 k-points): 8 s on 16 vCPUs (AMD EPYC).", "Our DFT code, r²SCAN single point with band energies, 2 runs (10 atoms, 60 k-points): 9 s (bands at 44 k-points) and 11 s (bands at 33 k-points) on 4 vCPUs (AMD EPYC).", "Our DFT code, HSE06 single point with band energies (10 atoms, 60 k-points, bands at 6 k-points): 86 s on 16 vCPUs (AMD EPYC).", "Our DFT code, r²SCAN single point with band energies (10 atoms, 96 k-points, bands at 4 k-points): 14 s on 4 vCPUs (Intel Xeon).", "Our DFT code, r²SCAN DFPT Γ-point phonons, permittivity and Born charges with their ground state (10 atoms, 80 k-points, further k-points of its own for the field's response): 22 s on 16 vCPUs (AMD EPYC).", "pydefect, finite-size charge corrections, 42 runs: 2 to 5 s each on 4 vCPUs (AMD EPYC), summing to 1.9 min.", "Its runs, timed or not, include those on the perfect crystal, and any on an element, but not those behind its hull of competing phases."]}}